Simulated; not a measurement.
{"formula": "Sr2BiCmO6", "space_group": "P2_1/c", "property": "band gap", "method": {"name": "HSE06, without phonons or spin–orbit coupling", "program": "dft", "known_error": "We have no test on such magnets, and in our tests on four magnetic dioxides of actinides HSE06 missed the measured gap by 0.3 eV on average."}, "notes": ["Whether the gap is direct is judged in the zone of the magnetic cell, which is twice as large as the crystal's primitive cell and folds its bands.", "Spin–orbit coupling, which is left out, may narrow this gap.", "In our tests on 266 insulators with bismuth, it took 0.45 eV off the gap in the median, and up to 1.7.", "HSE06 with spin–orbit coupling isn't set up here for magnets.", "The remaining notes are on the crystal's structure and ground state.", "Nearly all the compounds of Cm from which the hull is built are copies of like elements' compounds, so a missing competing phase is likelier than usual.", "The ground state's band edges weren't searched for again with spin–orbit coupling, so its gap with that may be too wide. The ground state's two gaps alone don't show whether spin–orbit coupling has inverted the bands.", "r²SCAN can choose the wrong magnetic order, or give one to a crystal that really has none."], "structure": {"cell": {"a": 5.948, "b": 6.106, "c": 10.353, "beta": 124.84}, "sites": [["Sr", "4e", 0.2374, 0.0472, 0.7503], ["Bi", "2a", 0, 0, 0], ["Cm", "2d", 0.5, 0, 0.5], ["O", "4e", 0.1339, 0.2154, 0.4442], ["O", "4e", 0.2346, 0.6942, 0.449], ["O", "4e", 0.338, 0.0388, 0.2378]], "relaxed_in": "r²SCAN", "starting_structure": "a guess, made by putting other elements into another crystal's structure, with its cell estimated from like compounds, by learned potentials and a fit to DFT's volumes"}, "values": {"band_gap_eV": 2.43, "gap_type": "indirect", "least_direct_gap_eV": 2.75, "band_gap_with_spin_orbit_eV": null}, "ground_state": {"method": "r²SCAN", "program": "dft", "energy_above_hull_meV_per_atom": 0, "band_gap_eV": 1.22, "band_gap_with_spin_orbit_eV": 0.89, "magnetic_order": "antiferromagnetic"}, "run_times": {"this_property": ["HSE06 single point with band energies (40 atoms, 18 k-points, bands at 7 k-points, spin-polarised): 17 min on 32 vCPUs (Intel Xeon)."]}}